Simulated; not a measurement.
{"material": "amorphous SiO₂/largely crystalline HfO₂ with an oxide layer of 50% Nb and 50% Zr", "family": "dipole layers between amorphous silica and largely crystalline hafnia", "design": {"dopant": "Nb", "codopant": "Zr", "share": 50}, "added_cations_1e14_per_cm2": {"Nb": 3.63, "Zr": 3.63}, "method": "Learned potentials made this structure. NEP89 quenched the two films, and PET-MAD relaxed them, and then, with every mass set to 25 u, melted the middle of the stack at 5000 K, held it at 3200 K for 4.5 ps, cooled it to 1400 K in 9 ps and then to 100 K, and relaxed it. r²SCAN at 500 eV (PAW, Γ point, dipole correction) then relaxed it for up to 12 steps, towards 0.12 eV/Å. Atoms tagged 0 stayed where the potentials put them, and those tagged 2 moved as one body. The undoped stacks' and crystalline oxides' values were calculated beforehand in the DFT code, with the same PAW files. A threshold shift is the vacuum step of a blank, which is the same stack with a layer of HfO₂, less this stack's.", "check_against_measurements": "This method missed its check: for six elements, differences between mean shifts were 0.32 V off, where 0.25 was allowed and predicting no change gives 0.44. That supports a large change's direction, and not its size. The other quantities are unchecked. No measured shift was compared for Nb. No measured shift was compared for Zr.", "limits": "There is no silicon channel, gate metal or fixed charge, and the layer was put at the interface by hand. The potentials have no explicit long-range electrostatics. PET-MAD's energies favour large dipoles more than r²SCAN's do, so it probably exaggerates differences between layers. The slab's free faces can set its gap. The melt's height is fixed by an assumed volume for each oxide, which the added thickness mostly repeats.", "note": "This is one small glass. Its step scatters from glass to glass by 0.6 to 1.2 V, depending on the layer, so only the mean of many is a prediction. A state's shares are as the DFT code divides it among the atoms, and another division would give other shares.", "zero_of_the_shifts": "The blank only adds HfO₂ to HfO₂, which should shift nothing, yet its vacuum step lies 0.26 ± 0.05 V from that of the stack with no layer, for an unknown cause. So the zero of these shifts is unsure by about that much, and those from the blank were mostly more negative than the measured ones. This layer's mean shift is negative from the blank and positive from the stack with no layer, so the calculation doesn't show which way it moves a threshold.", "threshold_shift_of_all_cells_V": {"mean": -0.132, "standard_error": 0.067, "cells": 126, "mean_from_the_stack_with_no_layer": 0.133}, "r2SCAN": {"vacuum_step_hafnia_less_silica_eV": 0.677, "slab_gap_eV": 2.506, "highest_filled_state_shares": {"Si": 0.0, "O": 0.95, "Hf": 0.04, "Zr": 0.0, "Nb": 0.01}, "lowest_empty_state_shares": {"Si": 0.44, "O": 0.56, "Hf": 0.0, "Zr": 0.0, "Nb": 0.0}, "threshold_shift_V": -2.151, "largest_force_left_eV_per_angstrom": 0.054, "dopants": {"Nb": {"effective_coordination_number": 5.15, "oxygen_bond_angstrom": 1.949, "share_of_its_oxygens_on_Si": 0.24, "share_of_its_oxygens_on_Hf": 0.57}, "Zr": {"effective_coordination_number": 4.37, "oxygen_bond_angstrom": 2.014, "share_of_its_oxygens_on_Si": 0.41, "share_of_its_oxygens_on_Hf": 0.35}}, "Si_O_Si_bridges": 41, "oxygens_on_one_Si": 13, "O_O_bonds": 0}, "structure_from_the_learned_potentials": {"cell_angstrom": [10.5, 10.5, 30.0], "elements": "Si Si O O O O O Si O O Si O O O Si O O O Si O O Si Si O O O O Si O O O O Si O Si O Si O Si O O O O O Si O Si Si Si O O Si Si O O O O O O Si O O O O O Si O Si Si O Si O O O O Hf O Hf Hf Hf O O O O O O Hf Hf Hf O O O Hf Hf Hf O O O O O Hf O O O O Hf Hf O O Hf O Hf O O O Hf Hf O O O Hf Hf O O Hf O Hf Hf O Hf O Hf O O O O O O O O O O O O O Zr O O Nb O Nb Zr Zr O Nb O O O O O O O O Zr O O O O O Nb", "tags": "00011101010000001100100100011011000111101101111110000000010110110001011022212212211211211212211211212222111122221212121212111122212211111111222211111111111111111111111111", "positions_angstrom": [[7.484, 8.54, 6.43], [7.099, 0.85, 6.419], [1.597, 6.34, 6.088], [2.038, 7.955, 12.899], [5.249, 4.624, 12.398], [8.231, 9.509, 11.72], [4.735, 9.194, 9.097], [1.529, 8.058, 11.416], [6.748, 2.186, 5.552], [10.045, 0.949, 11.428], [2.865, 2.581, 6.555], [6.34, 3.605, 7.663], [8.898, 7.745, 6.477], [1.711, 3.65, 6.118], [1.023, 4.974, 6.729], [5.766, 0.5, 7.318], [1.396, 6.518, 10.667], [7.869, 4.542, 11.982], [5.43, 6.338, 6.194], [4.28, 2.982, 5.915], [9.388, 3.022, 13.555], [6.027, 9.98, 8.569], [9.657, 0.68, 8.249], [1.996, 10.289, 14.174], [5.428, 6.012, 7.809], [2.886, 7.628, 8.045], [1.308, 4.886, 8.331], [4.52, 3.216, 12.075], [10.211, 3.662, 11.168], [9.919, 5.189, 6.538], [6.516, 0.32, 9.865], [4.596, 4.445, 15.424], [6.574, 5.019, 8.446], [10.076, 2.051, 9.043], [5.82, 3.424, 6.122], [1.695, 2.046, 10.419], [5.384, 0.707, 11.008], [5.7, 2.104, 11.759], [6.028, 3.9, 16.018], [6.456, 7.503, 5.764], [4.016, 0.972, 10.138], [9.929, 5.556, 13.148], [7.07, 8.876, 7.978], [5.294, 7.006, 15.338], [6.498, 5.262, 11.582], [6.355, 4.894, 9.998], [9.351, 4.207, 12.484], [1.828, 8.71, 14.384], [9.552, 9.969, 10.97], [3.097, 2.569, 8.155], [2.08, 8.963, 5.959], [1.762, 10.338, 6.789], [2.645, 7.499, 6.44], [8.332, 1.097, 7.439], [2.472, 10.2, 8.233], [7.482, 9.965, 5.618], [10.321, 6.966, 8.488], [2.616, 8.716, 10.439], [4.007, 6.961, 5.751], [0.981, 6.169, 9.212], [0.292, 8.296, 14.855], [2.395, 1.121, 6.034], [9.432, 10.009, 9.338], [3.782, 3.505, 10.613], [0.201, 0.15, 7.118], [9.241, 6.435, 7.367], [7.943, 5.784, 8.058], [0.115, 2.207, 10.571], [3.154, 8.936, 8.967], [0.133, 8.794, 11.274], [3.14, 2.284, 9.768], [5.884, 4.93, 5.466], [5.681, 4.096, 22.518], [5.683, 7.597, 22.511], [8.208, 0.603, 22.712], [0.149, 7.751, 20.402], [8.206, 7.601, 22.709], [4.424, 0.597, 24.095], [5.564, 0.532, 20.296], [9.674, 4.099, 24.107], [2.954, 7.594, 22.702], [4.08, 7.599, 18.888], [6.798, 7.208, 18.58], [0.434, 0.61, 22.513], [9.039, 2.636, 16.632], [1.597, 5.81, 20.879], [4.426, 4.095, 24.1], [5.781, 0.625, 16.917], [2.981, 9.33, 19.298], [5.714, 2.349, 24.475], [9.487, 2.598, 20.835], [0.43, 4.097, 22.524], [9.674, 7.6, 24.096], [8.276, 2.418, 19.232], [8.137, 9.147, 18.774], [3.275, 2.343, 24.529], [1.57, 7.692, 18.986], [4.31, 0.707, 15.645], [0.466, 9.352, 24.458], [6.87, 9.168, 20.588], [1.843, 9.348, 22.99], [0.432, 7.596, 22.513], [2.958, 0.6, 22.704], [3.276, 9.345, 24.516], [9.627, 5.749, 20.774], [0.537, 0.749, 20.234], [5.466, 3.828, 20.466], [7.19, 0.684, 18.772], [8.525, 5.855, 24.528], [9.678, 0.601, 24.098], [5.685, 0.607, 22.516], [1.838, 2.347, 23.003], [9.341, 9.727, 17.322], [5.714, 9.348, 24.462], [4.345, 9.359, 20.79], [7.09, 5.849, 23.0], [0.441, 3.222, 17.326], [8.206, 4.1, 22.721], [4.452, 2.212, 20.196], [3.276, 5.85, 24.526], [5.512, 7.558, 20.318], [7.093, 9.352, 22.999], [1.498, 2.512, 20.911], [1.478, 4.226, 18.875], [8.157, 5.731, 19.342], [7.313, 0.632, 15.526], [4.423, 7.594, 24.09], [1.838, 5.844, 23.003], [8.527, 9.35, 24.527], [2.718, 5.992, 19.141], [0.465, 5.852, 24.474], [7.09, 2.351, 23.005], [5.849, 2.641, 17.046], [9.255, 7.42, 18.936], [1.591, 9.345, 20.91], [9.651, 9.624, 20.156], [6.862, 5.97, 20.894], [6.829, 9.075, 16.97], [6.915, 2.194, 20.889], [4.67, 10.437, 18.506], [8.526, 2.35, 24.534], [5.714, 5.848, 24.467], [0.466, 2.347, 24.477], [2.955, 4.096, 22.718], [1.897, 0.398, 18.879], [6.683, 8.661, 12.563], [4.362, 5.49, 20.2], [10.49, 4.9, 16.35], [8.501, 2.075, 14.99], [6.491, 6.849, 11.804], [6.791, 7.185, 16.375], [2.826, 1.506, 14.73], [10.437, 6.186, 14.956], [6.959, 4.017, 19.133], [0.269, 4.066, 20.46], [1.952, 5.668, 14.525], [2.894, 7.996, 15.355], [9.461, 4.182, 18.84], [5.279, 9.994, 12.058], [7.236, 8.584, 14.385], [3.51, 2.64, 13.181], [8.618, 7.108, 15.843], [1.686, 2.436, 16.029], [8.832, 9.47, 15.49], [6.744, 5.238, 16.71], [9.613, 0.554, 14.578], [10.176, 1.72, 18.633], [2.938, 5.718, 17.164], [6.977, 3.324, 14.822], [3.469, 6.062, 15.482]]}, "structure_after_r2SCAN": {"cell_angstrom": [10.5, 10.5, 30.0], "elements": "Si Si O O O O O Si O O Si O O O Si O O O Si O O Si Si O O O O Si O O O O Si O Si O Si O Si O O O O O Si O Si Si Si O O Si Si O O O O O O Si O O O O O Si O Si Si O Si O O O O Hf O Hf Hf Hf O O O O O O Hf Hf Hf O O O Hf Hf Hf O O O O O Hf O O O O Hf Hf O O Hf O Hf O O O Hf Hf O O O Hf Hf O O Hf O Hf Hf O Hf O Hf O O O O O O O O O O O O O Zr O O Nb O Nb Zr Zr O Nb O O O O O O O O Zr O O O O O Nb", "tags": "00011101010000001100100100011011000111101101111110000000010110110001011022212212211211211212211211212222111122221212121212111122212211111111222211111111111111111111111111", "positions_angstrom": [[7.484, 8.54, 6.43], [7.099, 0.85, 6.419], [1.597, 6.34, 6.088], [2.19, 7.886, 12.852], [5.366, 4.642, 12.385], [8.242, 9.546, 11.652], [4.735, 9.194, 9.097], [1.556, 8.043, 11.431], [6.748, 2.186, 5.552], [10.092, 0.969, 11.412], [2.865, 2.581, 6.555], [6.34, 3.605, 7.663], [8.898, 7.745, 6.477], [1.711, 3.65, 6.118], [1.023, 4.974, 6.729], [5.766, 0.5, 7.318], [1.371, 6.516, 10.681], [8.004, 4.59, 12.044], [5.43, 6.338, 6.194], [4.28, 2.982, 5.915], [9.657, 3.037, 13.53], [6.027, 9.98, 8.569], [9.657, 0.68, 8.249], [2.333, 10.19, 14.159], [5.428, 6.012, 7.809], [2.886, 7.628, 8.045], [1.308, 4.886, 8.331], [4.66, 3.231, 12.022], [10.271, 3.704, 11.095], [9.919, 5.189, 6.538], [6.56, 0.316, 9.834], [4.96, 4.307, 15.366], [6.574, 5.019, 8.446], [10.076, 2.051, 9.043], [5.82, 3.424, 6.122], [1.738, 2.06, 10.393], [5.47, 0.736, 11.001], [5.861, 2.17, 11.634], [6.372, 3.754, 16.008], [6.456, 7.503, 5.764], [4.078, 0.994, 10.151], [10.175, 5.569, 13.096], [7.07, 8.876, 7.978], [5.674, 6.903, 15.383], [6.632, 5.28, 11.595], [6.46, 4.891, 10.009], [9.513, 4.237, 12.487], [2.153, 8.611, 14.364], [9.604, 9.982, 10.975], [3.097, 2.569, 8.155], [2.08, 8.963, 5.959], [1.762, 10.338, 6.789], [2.645, 7.499, 6.44], [8.332, 1.097, 7.439], [2.472, 10.2, 8.233], [7.482, 9.965, 5.618], [10.321, 6.966, 8.488], [2.596, 8.722, 10.422], [4.007, 6.961, 5.751], [0.916, 6.116, 9.259], [0.649, 8.194, 14.904], [2.395, 1.121, 6.034], [9.494, 9.999, 9.336], [3.852, 3.529, 10.594], [0.201, 0.15, 7.118], [9.241, 6.435, 7.367], [7.943, 5.784, 8.058], [0.159, 2.223, 10.553], [3.154, 8.936, 8.967], [0.169, 8.812, 11.353], [3.193, 2.299, 9.774], [5.884, 4.93, 5.466], [6.318, 3.92, 22.494], [6.32, 7.42, 22.487], [8.846, 0.426, 22.688], [0.739, 7.587, 20.385], [8.843, 7.424, 22.685], [5.061, 0.42, 24.071], [6.157, 0.364, 20.299], [10.311, 3.922, 24.083], [3.591, 7.417, 22.678], [4.667, 7.419, 18.869], [7.357, 7.022, 18.556], [1.071, 0.433, 22.49], [9.499, 2.504, 16.624], [2.231, 5.615, 20.852], [5.063, 3.918, 24.077], [6.192, 0.526, 16.924], [3.56, 9.141, 19.295], [6.351, 2.172, 24.451], [10.104, 2.424, 20.823], [1.067, 3.92, 22.5], [10.312, 7.423, 24.072], [8.86, 2.246, 19.228], [8.709, 9.01, 18.751], [3.912, 2.166, 24.506], [2.145, 7.497, 18.974], [4.758, 0.549, 15.594], [1.103, 9.174, 24.434], [7.47, 8.996, 20.548], [2.48, 9.17, 22.967], [1.069, 7.419, 22.49], [3.595, 0.423, 22.681], [3.913, 9.168, 24.492], [10.253, 5.595, 20.747], [1.143, 0.581, 20.196], [6.09, 3.659, 20.444], [7.733, 0.546, 18.739], [9.162, 5.678, 24.505], [10.315, 0.424, 24.075], [6.322, 0.43, 22.492], [2.476, 2.17, 22.98], [9.824, 9.612, 17.238], [6.351, 9.171, 24.439], [4.943, 9.172, 20.783], [7.728, 5.672, 22.976], [0.916, 3.118, 17.298], [8.843, 3.923, 22.697], [5.069, 2.046, 20.199], [3.913, 5.673, 24.503], [6.099, 7.38, 20.308], [7.73, 9.174, 22.975], [2.124, 2.346, 20.865], [2.05, 4.062, 18.817], [8.773, 5.57, 19.344], [7.734, 0.536, 15.58], [5.06, 7.417, 24.066], [2.475, 5.667, 22.979], [9.164, 9.173, 24.503], [3.304, 5.806, 19.115], [1.102, 5.675, 24.451], [7.727, 2.174, 22.982], [6.148, 2.53, 17.069], [9.821, 7.281, 18.929], [2.182, 9.171, 20.887], [10.241, 9.484, 20.098], [7.475, 5.793, 20.871], [7.309, 8.927, 16.968], [7.535, 2.023, 20.87], [5.21, 10.275, 18.52], [9.164, 2.172, 24.51], [6.351, 5.671, 24.443], [1.103, 2.17, 24.454], [3.592, 3.919, 22.694], [2.476, 0.197, 18.834], [6.774, 8.676, 12.603], [4.976, 5.306, 20.139], [10.884, 4.793, 16.326], [8.902, 1.976, 14.986], [6.605, 6.869, 11.789], [7.179, 7.025, 16.429], [3.248, 1.363, 14.71], [10.8, 6.08, 14.933], [7.569, 3.846, 19.092], [0.892, 3.866, 20.442], [2.288, 5.573, 14.482], [3.311, 7.89, 15.209], [10.05, 4.015, 18.84], [5.373, 10.065, 12.091], [7.561, 8.576, 14.305], [3.722, 2.561, 13.126], [8.954, 6.984, 15.768], [2.133, 2.314, 15.987], [9.179, 9.362, 15.452], [7.108, 5.075, 16.684], [9.929, 0.451, 14.455], [10.775, 1.585, 18.604], [3.352, 5.662, 17.092], [7.31, 3.134, 14.829], [3.854, 5.936, 15.399]]}, "run_times": ["melt and quench of 2 cells with the learned potential PET-MAD, 64 runs (170 atoms): 2,002 to 7,638 s each on 4 vCPUs (AMD EPYC, Intel Xeon).", "r²SCAN relaxation, 128 runs (170 atoms): 120 to 1,322 s each on 16 vCPUs (AMD EPYC, Intel Xeon).", "HSE06 single point, 4 runs (170 atoms): 693 to 792 s each on 16 vCPUs (AMD EPYC)."]}